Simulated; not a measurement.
{"material": "ScGa on Ga₂AsSb(001)", "family": "metallic compounds on III–V and II–VI semiconductors", "design": {"semiconductor": "Ga2AsSb", "face": "(001)", "contact": "ScGa"}, "name": "ScGa on Ga₂AsSb(001)", "semiconductor": "Ga2AsSb", "semiconductor_face": "(001)", "contact": "ScGa", "contact_structure": "relaxed from COD 2310243", "contact_space_group": "Cmcm", "spin": "none, so any magnetic order is left out", "terminating_element": null, "segregated_element": null, "method": "Periodic cells of alternating semiconductor and contact, each with two interfaces and its own orientation of the contact, which takes the strain. The learned potential PET-MAD chose each cell's endings and arrangement. Our DFT code then relaxed all but the semiconductor's middle in r²SCAN (PAW, 480 eV). A barrier joins r²SCAN's Fermi level to the bulk's HSE06 band edges through the electrostatic potential in that middle, with spin–orbit coupling in the valence edge. It and the interface energy are means of the cell's two interfaces. The interface energy is against the bulk semiconductor and the strained contact, whose strain energy is the learned potential's, at the chemical potentials given, which are in the middle of any range that is left free, and against the pure element for any added atoms. That with no reservoir has each cell at the potentials that favour it least, of those that the two crystals allow with the difference between the two mixed elements held as given. A relaxation has settled once its forces are under 0.12 eV/Å and the next step promises under 0.03 eV, or once they are under 0.35 eV/Å and two steps have gained under 0.03 eV.", "check_against_measurements": {"summary": "This method failed its comparison with measurements on such contacts. Against 47 published barriers of cleanly laid contacts on III–V crystals, nearly all pure metals and two on an antimony-covered face, it was 0.30 eV off (root mean square), and 0.19 eV too low on average. The difference between two contacts on one crystal was 0.22 eV off, which is worse than the 0.17 eV of predicting none, though the difference between two semiconductors under one metal did beat that. These compounds, the ordered alloys and interface energies are unchecked. So these values are this method's, and aren't known to be a real contact's.", "properties": {}}, "notes": ["arsenic's chemical potential is against its layers as r²SCAN relaxed them, which lie much further apart than in grey arsenic", "every interface is clean and at 0 K; the search lets the outer 3 to 4 Å of each crystal mix, which for a reactive metal can take up most or all of the contact, as that may be only 11 Å thick", "the search is short and can miss the lowest arrangement, and the barriers have no image lowering or band bending", "the k-mesh is shifted to leave out the zone's centre, so states at a band's very edge aren't sampled; a negative barrier means that the Fermi level lies in the band, and its size is rough", "VASP supplied the band edges' small steps from the k-mesh to the true extrema, and the spin–orbit shift", "the two mixed elements' chemical potentials differ as the energies of formation of GaAs and GaSb do, or as nearly as the contact allows", "Ga₂AsSb is an ordered crystal, which stands for the alloy with equal parts", "a parent compound's calculated gap is 0.2 to 0.4 eV too narrow, so this crystal's is probably narrower than the real alloy's"], "caution": "Some of these results are doubtful; see the notes after them.", "electron_barrier_eV": -0.07, "hole_barrier_eV": 0.48, "hse06_band_gap_eV": 0.41, "interface_energy_J_per_m2": 0.41, "interface_energy_with_no_reservoir_J_per_m2": 0.58, "values_are": "means over the cells", "cells_without_a_result": 0, "barrier_standard_error_eV": 0.08, "barrier_standard_error_is": "from the 0.14 eV by which such a contact's cells usually scatter", "chemical_potentials_against_the_elements_eV": {"Ga": -0.2, "As": -0.63, "Sb": -0.2, "Sc": -1.21}, "cells": [{"contact_face": "(021)", "contact_strains_percent": [3.2, -2.0], "area_angstrom2": 104.6, "formula": "As30Ga82Sb25Sc40", "electron_barrier_eV": -0.12, "hole_barrier_eV": 0.53, "interface_energy_J_per_m2": 0.34, "k_mesh": [4, 2, 1], "largest_force_eV_per_angstrom": 0.063, "relaxation_settled": true, "thickest_mixed_layer_angstrom": 0.0, "contact_atoms": 74, "contact_atoms_over_3.6_angstrom_from_the_semiconductors": 50, "structure_from_the_learned_potential": {"lattice_angstrom": [[0.0, 8.351, 0.0], [-12.527, 0.0, 0.0], [-4.161, 0.258, 39.66]], "species": ["Ga", "Ga", "Ga", "Ga", "Ga", "Ga", "Ga", "Ga", "Sc", "Sc", "Sc", "Sc", "Sc", "Sc", "Sc", "Sc", "Ga", "Ga", "As", "As", "As", "As", "As", "As", "Ga", "Ga", "Ga", "Ga", "Ga", "Ga", "Sb", "Sb", "Sb", "Sb", "Sb", "Sb", "Ga", "Ga", "Ga", "Ga", "Ga", "Ga", "As", "As", "As", "As", "As", "As", "Ga", "Ga", "Ga", "Ga", "Ga", "Ga", "Sb", "Sb", "Sb", "Sb", "Sb", "Sb", "Ga", "Ga", "Ga", "Ga", "Ga", "Ga", "As", "As", "As", "As", "As", "As", "Ga", "Ga", "Ga", "Ga", "Ga", "Ga", "Sb", "Sb", "Sb", "Sb", "Sb", "Sb", "Ga", "Ga", "Ga", "Ga", "Ga", "Ga", "As", "As", "As", "As", "As", "As", "Ga", "Ga", "Ga", "Ga", "Ga", "Ga", "Sb", "Sb", "Sb", "Sb", "Sb", "Sb", "Ga", "Ga", "Ga", "Ga", "Sb", "Ga", "Ga", "As", "As", "As", "As", "As", "As", "Sc", "Sc", "Sc", "Sc", "Sc", "Sc", "Sc", "Sc", "Ga", "Ga", "Ga", "Ga", "Ga", "Ga", "Ga", "Ga", "Sc", "Sc", "Sc", "Sc", "Sc", "Sc", "Sc", "Sc", "Ga", "Ga", "Ga", "Ga", "Ga", "Ga", "Ga", "Ga", "Sc", "Sc", "Sc", "Sc", "Sc", "Sc", "Sc", "Sc", "Ga", "Ga", "Ga", "Ga", "Ga", "Ga", "Ga", "Ga", "Sc", "Sc", "Sc", "Sc", "Sc", "Sc", "Sc", "Sc"], "cartesian_positions_angstrom": [[-6.012, 4.196, -17.087], [-6.011, 0.02, -17.086], [-12.274, 2.106, -16.91], [-12.273, 6.283, -16.91], [-8.471, 4.19, -16.588], [-8.47, 0.014, -16.589], [-2.229, 2.098, -16.413], [-2.229, 6.274, -16.413], [-3.799, 0.014, -15.268], [-3.799, 4.19, -15.269], [-9.951, 2.106, -15.279], [-9.951, 6.281, -15.279], [-6.657, 2.106, -15.245], [-6.657, 6.282, -15.245], [-0.365, 0.021, -15.135], [-0.365, 4.197, -15.136], [-8.325, 0.02, -14.136], [-8.325, 4.196, -14.136], [-10.668, 4.185, -13.303], [-10.668, 8.36, -13.303], [-5.985, 8.363, -13.276], [-5.985, 4.187, -13.276], [-2.145, 8.354, -13.178], [-2.145, 4.178, -13.178], [-2.099, 2.091, -11.875], [-2.099, 6.266, -11.874], [-10.53, 6.275, -11.81], [-10.53, 2.099, -11.81], [-6.154, 2.1, -11.792], [-6.154, 6.276, -11.792], [-8.348, 6.272, -10.34], [-8.348, 2.096, -10.34], [-0.06, 6.268, -10.214], [-0.06, 2.093, -10.214], [-4.112, 2.093, -10.186], [-4.112, 6.269, -10.186], [-8.351, 0.008, -8.717], [-8.351, 4.183, -8.717], [0.008, 4.181, -8.645], [0.008, 0.005, -8.645], [-4.18, 0.005, -8.626], [-4.18, 4.181, -8.626], [-10.419, 0.004, -7.304], [-10.419, 4.18, -7.304], [-6.285, 0.004, -7.298], [-6.285, 4.18, -7.298], [-2.082, 8.355, -7.27], [-2.082, 4.18, -7.27], [-10.434, 6.268, -5.913], [-10.434, 2.093, -5.913], [-6.27, 6.268, -5.91], [-6.27, 2.093, -5.91], [-2.086, 6.268, -5.897], [-2.086, 2.093, -5.897], [-8.351, 6.264, -4.326], [-8.351, 2.088, -4.326], [-4.176, 6.264, -4.326], [-4.176, 2.088, -4.326], [-12.527, 6.264, -4.326], [0.0, 2.088, -4.326], [-8.351, 8.351, -2.748], [-8.351, 4.176, -2.748], [-4.176, 8.351, -2.748], [-4.176, 4.176, -2.748], [0.0, 0.0, -2.748], [0.0, 4.176, -2.748], [-10.439, 0.0, -1.374], [-10.439, 4.176, -1.374], [-6.264, 0.0, -1.374], [-6.264, 4.176, -1.374], [-2.088, 8.351, -1.374], [-2.088, 4.176, -1.374], [-10.439, 6.264, 0.0], [-10.439, 2.088, 0.0], [-6.264, 6.264, 0.0], [-6.264, 2.088, 0.0], [-2.088, 6.264, 0.0], [-2.088, 2.088, 0.0], [-8.351, 6.264, 1.579], [-8.351, 2.088, 1.579], [-4.176, 6.264, 1.579], [-4.176, 2.088, 1.579], [-12.527, 6.264, 1.579], [0.0, 2.088, 1.579], [-8.351, 8.351, 3.158], [-8.351, 4.176, 3.158], [-4.176, 8.351, 3.158], [-4.176, 4.176, 3.158], [0.0, 0.0, 3.158], [0.0, 4.176, 3.158], [-10.439, 0.0, 4.531], [-10.439, 4.176, 4.531], [-6.264, 0.0, 4.531], [-6.264, 4.176, 4.531], [-2.088, 8.351, 4.531], [-2.088, 4.176, 4.531], [-10.43, 6.243, 5.904], [-10.434, 2.115, 5.925], [-6.307, 6.249, 5.897], [-6.297, 2.084, 5.893], [-2.063, 6.259, 5.915], [-2.043, 2.126, 5.943], [-12.495, 5.71, 7.475], [-4.195, 6.333, 7.446], [-4.188, 2.214, 7.457], [-12.475, 2.828, 7.511], [-8.379, 1.791, 7.512], [-8.386, 5.978, 7.516], [-4.54, 0.109, 8.893], [-4.352, 4.296, 9.049], [-8.289, 3.818, 9.129], [-8.366, 7.997, 9.152], [-0.856, 0.222, 9.877], [-12.338, 6.009, 10.196], [-12.308, 2.815, 10.232], [-6.299, 4.288, 10.482], [-6.355, 0.113, 10.481], [-2.854, 4.419, 10.984], [-9.761, 2.493, 11.012], [-9.78, 6.622, 11.024], [-3.27, 0.225, 11.008], [-5.16, 6.449, 12.011], [-5.17, 2.312, 12.028], [-11.437, 0.294, 12.157], [-8.221, 4.514, 12.256], [-11.482, 4.462, 12.282], [-1.811, 2.275, 12.265], [-8.227, 0.322, 12.283], [-1.815, 6.56, 12.282], [-3.472, 4.415, 13.428], [-9.706, 2.409, 13.55], [-9.711, 6.573, 13.557], [-3.455, 0.246, 13.56], [-5.929, 0.25, 13.967], [-5.942, 4.428, 13.971], [-12.188, 2.36, 14.014], [-12.187, 6.57, 14.016], [-7.428, 6.529, 15.185], [-7.427, 2.353, 15.184], [-1.203, 4.452, 15.211], [-1.193, 0.276, 15.226], [-4.114, 6.499, 15.28], [-4.114, 2.371, 15.281], [-10.395, 0.303, 15.329], [-10.397, 4.475, 15.353], [-5.644, 4.442, 16.496], [-5.634, 0.265, 16.491], [-11.948, 6.557, 16.523], [-11.949, 2.372, 16.522], [-8.107, 4.445, 17.046], [-8.108, 0.27, 17.038], [-1.897, 6.534, 17.069], [-1.897, 2.364, 17.069], [-3.442, 4.448, 18.296], [-3.441, 0.272, 18.291], [-9.662, 6.537, 18.239], [-9.662, 2.358, 18.239], [-0.116, 4.457, 18.366], [-0.121, 0.281, 18.378], [-6.341, 6.538, 18.37], [-6.341, 2.359, 18.37], [-7.897, 4.451, 19.557], [-7.898, 0.275, 19.554], [-1.675, 6.54, 19.581], [-1.675, 2.368, 19.58], [-10.355, 4.448, 20.076], [-10.355, 0.272, 20.078], [-4.128, 6.535, 20.196], [-4.128, 2.359, 20.195], [-5.709, 4.446, 21.391], [-5.709, 0.27, 21.39], [-11.916, 6.536, 21.248], [-11.916, 2.361, 21.248], [-2.366, 4.453, 21.445], [-2.365, 0.278, 21.443], [-8.586, 6.542, 21.457], [-8.586, 2.366, 21.457]]}, "structure_relaxed_in_r2scan": {"lattice_angstrom": [[0.0, 8.351, 0.0], [-12.527, 0.0, 0.0], [-4.185, 0.258, 39.621]], "species": ["Ga", "Ga", "Ga", "Ga", "Ga", "Ga", "Ga", "Ga", "Sc", "Sc", "Sc", "Sc", "Sc", "Sc", "Sc", "Sc", "Ga", "Ga", "As", "As", "As", "As", "As", "As", "Ga", "Ga", "Ga", "Ga", "Ga", "Ga", "Sb", "Sb", "Sb", "Sb", "Sb", "Sb", "Ga", "Ga", "Ga", "Ga", "Ga", "Ga", "As", "As", "As", "As", "As", "As", "Ga", "Ga", "Ga", "Ga", "Ga", "Ga", "Sb", "Sb", "Sb", "Sb", "Sb", "Sb", "Ga", "Ga", "Ga", "Ga", "Ga", "Ga", "As", "As", "As", "As", "As", "As", "Ga", "Ga", "Ga", "Ga", "Ga", "Ga", "Sb", "Sb", "Sb", "Sb", "Sb", "Sb", "Ga", "Ga", "Ga", "Ga", "Ga", "Ga", "As", "As", "As", "As", "As", "As", "Ga", "Ga", "Ga", "Ga", "Ga", "Ga", "Sb", "Sb", "Sb", "Sb", "Sb", "Sb", "Ga", "Ga", "Ga", "Ga", "Sb", "Ga", "Ga", "As", "As", "As", "As", "As", "As", "Sc", "Sc", "Sc", "Sc", "Sc", "Sc", "Sc", "Sc", "Ga", "Ga", "Ga", "Ga", "Ga", "Ga", "Ga", "Ga", "Sc", "Sc", "Sc", "Sc", "Sc", "Sc", "Sc", "Sc", "Ga", "Ga", "Ga", "Ga", "Ga", "Ga", "Ga", "Ga", "Sc", "Sc", "Sc", "Sc", "Sc", "Sc", "Sc", "Sc", "Ga", "Ga", "Ga", "Ga", "Ga", "Ga", "Ga", "Ga", "Sc", "Sc", "Sc", "Sc", "Sc", "Sc", "Sc", "Sc"], "cartesian_positions_angstrom": [[-6.006, 4.191, -17.065], [-6.008, 0.015, -17.068], [-12.242, 2.101, -16.903], [-12.242, 6.279, -16.903], [-8.459, 4.192, -16.597], [-8.459, 0.017, -16.598], [-2.227, 2.101, -16.386], [-2.227, 6.276, -16.386], [-3.808, 0.014, -15.276], [-3.809, 4.189, -15.275], [-9.942, 2.106, -15.294], [-9.943, 6.28, -15.294], [-6.659, 2.105, -15.23], [-6.659, 6.279, -15.23], [-0.374, 0.015, -15.146], [-0.377, 4.19, -15.147], [-8.338, 0.019, -14.147], [-8.337, 4.195, -14.146], [-10.704, 4.185, -13.299], [-10.704, 8.36, -13.298], [-5.964, 8.362, -13.286], [-5.964, 4.186, -13.283], [-2.146, 8.356, -13.178], [-2.146, 4.18, -13.177], [-2.096, 2.092, -11.882], [-2.096, 6.268, -11.882], [-10.546, 6.272, -11.82], [-10.546, 2.097, -11.821], [-6.155, 2.097, -11.808], [-6.155, 6.273, -11.808], [-8.355, 6.27, -10.353], [-8.355, 2.094, -10.353], [-0.066, 6.269, -10.21], [-0.066, 2.093, -10.21], [-4.112, 2.093, -10.194], [-4.112, 6.269, -10.194], [-8.354, 0.006, -8.725], [-8.354, 4.182, -8.725], [0.006, 4.181, -8.647], [0.006, 0.005, -8.646], [-4.184, 0.005, -8.635], [-4.184, 4.181, -8.635], [-10.421, 0.004, -7.298], [-10.421, 4.18, -7.298], [-6.288, 0.004, -7.295], [-6.288, 4.18, -7.295], [-2.086, 8.355, -7.265], [-2.086, 4.18, -7.266], [-10.431, 6.267, -5.915], [-10.431, 2.092, -5.915], [-6.273, 6.267, -5.914], [-6.273, 2.091, -5.914], [-2.087, 6.267, -5.9], [-2.087, 2.092, -5.9], [-8.351, 6.264, -4.326], [-8.351, 2.088, -4.326], [-4.176, 6.264, -4.326], [-4.176, 2.088, -4.326], [-12.527, 6.264, -4.326], [0.0, 2.088, -4.326], [-8.351, 8.351, -2.748], [-8.351, 4.176, -2.748], [-4.176, 8.351, -2.748], [-4.176, 4.176, -2.748], [0.0, 0.0, -2.748], [0.0, 4.176, -2.748], [-10.439, 0.0, -1.374], [-10.439, 4.176, -1.374], [-6.264, 0.0, -1.374], [-6.264, 4.176, -1.374], [-2.088, 8.351, -1.374], [-2.088, 4.176, -1.374], [-10.439, 6.264, 0.0], [-10.439, 2.088, 0.0], [-6.264, 6.264, 0.0], [-6.264, 2.088, 0.0], [-2.088, 6.264, 0.0], [-2.088, 2.088, 0.0], [-8.351, 6.264, 1.579], [-8.351, 2.088, 1.579], [-4.176, 6.264, 1.579], [-4.176, 2.088, 1.579], [-12.527, 6.264, 1.579], [0.0, 2.088, 1.579], [-8.351, 8.351, 3.158], [-8.351, 4.176, 3.158], [-4.176, 8.351, 3.158], [-4.176, 4.176, 3.158], [0.0, 0.0, 3.158], [0.0, 4.176, 3.158], [-10.439, 0.0, 4.531], [-10.439, 4.176, 4.531], [-6.264, 0.0, 4.531], [-6.264, 4.176, 4.531], [-2.088, 8.351, 4.531], [-2.088, 4.176, 4.531], [-10.429, 6.243, 5.913], [-10.43, 2.118, 5.937], [-6.312, 6.244, 5.911], [-6.308, 2.082, 5.908], [-2.058, 6.257, 5.922], [-2.037, 2.127, 5.952], [-12.501, 5.706, 7.474], [-4.195, 6.326, 7.454], [-4.19, 2.214, 7.461], [-12.478, 2.821, 7.51], [-8.376, 1.77, 7.534], [-8.383, 5.967, 7.533], [-4.544, 0.106, 8.903], [-4.309, 4.291, 9.077], [-8.309, 3.795, 9.173], [-8.394, 7.964, 9.211], [-0.8, 0.229, 9.898], [-12.364, 5.959, 10.2], [-12.305, 2.869, 10.236], [-6.284, 4.332, 10.476], [-6.36, 0.154, 10.5], [-2.752, 4.428, 10.978], [-9.76, 2.509, 10.998], [-9.808, 6.639, 11.005], [-3.254, 0.223, 10.998], [-5.198, 6.459, 12.043], [-5.209, 2.305, 12.054], [-11.455, 0.29, 12.177], [-8.228, 4.524, 12.256], [-11.501, 4.462, 12.3], [-1.816, 2.237, 12.277], [-8.258, 0.328, 12.281], [-1.827, 6.612, 12.303], [-3.454, 4.418, 13.422], [-9.692, 2.414, 13.552], [-9.696, 6.565, 13.561], [-3.478, 0.251, 13.559], [-5.937, 0.246, 13.969], [-5.919, 4.422, 13.966], [-12.194, 2.362, 14.028], [-12.185, 6.578, 14.034], [-7.444, 6.527, 15.191], [-7.445, 2.356, 15.193], [-1.202, 4.456, 15.202], [-1.195, 0.28, 15.197], [-4.118, 6.494, 15.294], [-4.118, 2.38, 15.295], [-10.392, 0.296, 15.346], [-10.404, 4.471, 15.38], [-5.654, 4.444, 16.488], [-5.647, 0.269, 16.484], [-11.946, 6.557, 16.538], [-11.944, 2.372, 16.535], [-8.109, 4.445, 17.043], [-8.112, 0.27, 17.034], [-1.905, 6.542, 17.047], [-1.904, 2.364, 17.046], [-3.447, 4.451, 18.265], [-3.45, 0.276, 18.263], [-9.658, 6.539, 18.211], [-9.659, 2.362, 18.213], [-0.111, 4.458, 18.373], [-0.126, 0.28, 18.383], [-6.346, 6.536, 18.369], [-6.345, 2.357, 18.37], [-7.904, 4.448, 19.557], [-7.904, 0.27, 19.553], [-1.68, 6.537, 19.567], [-1.678, 2.366, 19.565], [-10.361, 4.45, 20.056], [-10.362, 0.275, 20.056], [-4.129, 6.537, 20.182], [-4.129, 2.363, 20.18], [-5.725, 4.449, 21.355], [-5.725, 0.273, 21.353], [-11.918, 6.537, 21.198], [-11.918, 2.363, 21.198], [-2.386, 4.45, 21.404], [-2.383, 0.274, 21.402], [-8.59, 6.535, 21.457], [-8.589, 2.362, 21.456]]}}, {"contact_face": "(110)", "contact_strains_percent": [2.3, -3.5], "area_angstrom2": 104.6, "formula": "As29Ga78Sb24Sc42", "electron_barrier_eV": 0.05, "hole_barrier_eV": 0.36, "interface_energy_J_per_m2": 0.39, "rough_electron_barriers_at_the_semiconductors_upper_and_lower_faces_from_the_field_in_its_middle_eV": [0.13, -0.03], "depth_of_the_deepest_atom_whose_bonding_differs_from_the_bulks_angstrom": 4.1, "k_mesh": [4, 2, 1], "largest_force_eV_per_angstrom": 0.047, "relaxation_settled": true, "thickest_mixed_layer_angstrom": 1.8, "contact_atoms": 72, "contact_atoms_over_3.6_angstrom_from_the_semiconductors": 50, "structure_from_the_learned_potential": {"lattice_angstrom": [[4.176, 8.351, 0.0], [-8.351, 8.351, 0.0], [0.648, -1.385, 38.607]], "species": ["Ga", "Ga", "Ga", "Ga", "Ga", "Ga", "Ga", "Ga", "Ga", "Ga", "Sc", "Sc", "Sc", "Sc", "Sc", "Sc", "Sc", "Sc", "Sc", "Sc", "As", "As", "As", "As", "As", "As", "Ga", "Ga", "Sc", "Ga", "Ga", "Ga", "Ga", "Sb", "Sb", "Sb", "Sb", "Sb", "Sb", "Ga", "Ga", "Ga", "Ga", "Ga", "Ga", "As", "As", "As", "As", "As", "As", "Ga", "Ga", "Ga", "Ga", "Ga", "Ga", "Sb", "Sb", "Sb", "Sb", "Sb", "Sb", "Ga", "Ga", "Ga", "Ga", "Ga", "Ga", "As", "As", "As", "As", "As", "As", "Ga", "Ga", "Ga", "Ga", "Ga", "Ga", "Sb", "Sb", "Sb", "Sb", "Sb", "Sb", "Ga", "Ga", "Ga", "Ga", "Ga", "Ga", "As", "As", "As", "As", "As", "As", "Ga", "Ga", "Ga", "Ga", "Ga", "Ga", "Sb", "Sb", "Sb", "Sb", "Sb", "Sb", "Ga", "Ga", "Sc", "Ga", "Ga", "As", "Ga", "Ga", "As", "As", "As", "As", "Sc", "Sc", "Sc", "Sc", "Sc", "Sc", "Sc", "Sc", "Sc", "Sc", "Ga", "Ga", "Ga", "Ga", "Ga", "Ga", "Ga", "Ga", "Ga", "Ga", "Sc", "Sc", "Sc", "Sc", "Sc", "Sc", "Sc", "Sc", "Sc", "Sc", "Ga", "Ga", "Ga", "Ga", "Ga", "Ga", "Ga", "Ga", "Ga", "Ga", "Sc", "Sc", "Sc", "Sc", "Sc", "Sc", "Sc", "Sc", "Sc", "Sc"], "cartesian_positions_angstrom": [[-0.664, 5.573, -17.4], [2.719, 7.205, -17.358], [-6.436, 8.824, -17.273], [0.135, 12.172, -17.241], [-3.118, 10.519, -17.178], [-0.47, 1.02, -16.624], [-5.516, 11.067, -16.605], [0.333, 7.742, -16.589], [-3.008, 6.084, -16.56], [-2.18, 12.808, -16.513], [-1.646, 3.476, -15.836], [1.582, 5.182, -15.781], [-3.393, 15.264, -15.509], [-0.918, 10.11, -15.438], [-4.221, 8.508, -15.425], [-7.191, 10.213, -14.553], [2.075, 8.43, -14.538], [-1.177, 6.624, -14.498], [-3.961, 11.871, -14.445], [-4.306, 4.943, -14.366], [1.11, 10.829, -13.882], [-0.061, 4.19, -13.898], [-5.208, 14.318, -13.788], [-2.359, 8.851, -13.472], [-6.06, 7.925, -13.449], [-2.057, 12.516, -12.808], [-5.693, 10.154, -12.246], [-2.567, 6.352, -12.181], [1.692, 4.459, -12.068], [2.074, 9.904, -11.801], [2.066, 7.34, -11.8], [-1.989, 10.416, -11.622], [-2.171, 14.639, -11.63], [-0.215, 6.329, -10.567], [0.203, 2.071, -10.565], [-4.351, 14.696, -10.213], [-4.142, 10.379, -10.138], [-4.215, 6.337, -10.13], [0.116, 10.355, -10.129], [-0.01, 4.176, -8.858], [0.053, 0.11, -8.683], [-0.005, 8.238, -8.652], [0.032, 12.526, -8.662], [-4.225, 12.553, -8.634], [-4.168, 8.352, -8.507], [-2.09, 12.534, -7.304], [-6.277, 8.378, -7.229], [-6.327, 12.552, -7.328], [2.111, 8.355, -7.312], [-2.044, 4.171, -7.34], [-2.054, 8.324, -7.229], [-2.082, 10.449, -5.9], [-6.272, 6.259, -5.896], [-6.274, 10.483, -5.899], [2.092, 6.277, -5.917], [2.088, 10.444, -5.924], [-2.079, 6.229, -5.898], [0.0, 10.439, -4.326], [-4.176, 6.264, -4.326], [-4.176, 10.439, -4.326], [-4.176, 14.615, -4.326], [0.0, 2.088, -4.326], [0.0, 6.264, -4.326], [-4.176, 4.176, -2.748], [-4.176, 8.351, -2.748], [-4.176, 12.527, -2.748], [0.0, 0.0, -2.748], [0.0, 4.176, -2.748], [0.0, 8.351, -2.748], [-2.088, 12.527, -1.374], [-6.264, 8.351, -1.374], [-6.264, 12.527, -1.374], [2.088, 8.351, -1.374], [-2.088, 4.176, -1.374], [-2.088, 8.351, -1.374], [-2.088, 10.439, 0.0], [-6.264, 6.264, 0.0], [-6.264, 10.439, 0.0], [2.088, 6.264, 0.0], [2.088, 10.439, 0.0], [-2.088, 6.264, 0.0], [0.0, 10.439, 1.579], [-4.176, 6.264, 1.579], [-4.176, 10.439, 1.579], [-4.176, 14.615, 1.579], [0.0, 2.088, 1.579], [0.0, 6.264, 1.579], [-4.176, 4.176, 3.158], [-4.176, 8.351, 3.158], [-4.176, 12.527, 3.158], [0.0, 0.0, 3.158], [0.0, 4.176, 3.158], [0.0, 8.351, 3.158], [-2.088, 12.527, 4.531], [-6.264, 8.351, 4.531], [-6.264, 12.527, 4.531], [2.088, 8.351, 4.531], [-2.088, 4.176, 4.531], [-2.088, 8.351, 4.531], [-2.13, 10.49, 5.86], [-6.175, 6.213, 5.893], [-6.32, 10.452, 5.968], [2.163, 6.232, 5.871], [2.159, 10.452, 5.979], [-2.232, 6.272, 5.943], [-4.084, 13.961, 7.395], [-0.048, 10.778, 7.426], [-0.016, 6.156, 7.418], [0.076, 1.733, 7.749], [-4.143, 11.035, 7.525], [-4.286, 6.46, 7.705], [-6.302, 8.216, 8.979], [-0.276, 8.495, 8.613], [2.784, 7.179, 9.258], [-0.05, 4.088, 9.142], [-0.398, 12.609, 9.459], [1.477, 9.292, 10.184], [-3.012, 10.938, 10.032], [-4.607, 8.862, 10.695], [-2.13, 8.484, 10.24], [-1.992, 4.175, 10.634], [1.536, 5.319, 10.747], [-3.551, 15.61, 10.938], [-0.615, 1.243, 11.662], [-5.562, 11.383, 11.575], [-3.243, 6.348, 11.537], [-2.36, 13.189, 11.56], [0.112, 7.714, 11.714], [0.676, 11.136, 12.413], [-0.22, 4.487, 12.677], [-2.74, 9.583, 12.698], [-6.002, 7.9, 12.845], [3.141, 6.17, 12.79], [1.123, 2.005, 13.641], [-4.724, 5.247, 13.636], [-3.901, 12.024, 13.679], [1.959, 8.562, 13.772], [-1.429, 6.868, 13.787], [-0.436, 9.216, 14.231], [-1.335, 2.497, 14.304], [-3.743, 7.509, 14.384], [-2.907, 14.195, 14.412], [2.073, 4.174, 14.428], [0.849, 6.58, 15.422], [-1.632, 11.611, 15.368], [0.051, -0.054, 15.411], [-2.517, 4.894, 15.427], [-4.975, 9.978, 15.399], [-1.962, 8.133, 16.464], [-4.474, 13.14, 16.496], [1.338, 9.774, 16.469], [-5.316, 6.448, 16.478], [0.491, 3.094, 16.47], [-3.184, 10.548, 17.513], [2.659, 7.213, 17.519], [-4.05, 3.849, 17.524], [-6.517, 8.893, 17.519], [-0.71, 5.511, 17.531], [-5.559, 11.133, 18.177], [0.262, 7.772, 18.168], [-2.228, 12.794, 18.197], [-0.571, 1.102, 18.165], [-3.075, 6.115, 18.187], [1.579, 5.207, 19.184], [-0.965, 10.203, 19.243], [-3.41, 15.233, 19.194], [-1.83, 3.498, 19.236], [-4.252, 8.552, 19.242], [-1.293, 6.716, 20.315], [-3.758, 11.717, 20.326], [2.045, 8.362, 20.28], [-4.619, 5.035, 20.334], [-7.106, 10.026, 20.256]]}, "structure_relaxed_in_r2scan": {"lattice_angstrom": [[4.176, 8.351, 0.0], [-8.351, 8.351, 0.0], [0.656, -1.417, 38.553]], "species": ["Ga", "Ga", "Ga", "Ga", "Ga", "Ga", "Ga", "Ga", "Ga", "Ga", "Sc", "Sc", "Sc", "Sc", "Sc", "Sc", "Sc", "Sc", "Sc", "Sc", "As", "As", "As", "As", "As", "As", "Ga", "Ga", "Sc", "Ga", "Ga", "Ga", "Ga", "Sb", "Sb", "Sb", "Sb", "Sb", "Sb", "Ga", "Ga", "Ga", "Ga", "Ga", "Ga", "As", "As", "As", "As", "As", "As", "Ga", "Ga", "Ga", "Ga", "Ga", "Ga", "Sb", "Sb", "Sb", "Sb", "Sb", "Sb", "Ga", "Ga", "Ga", "Ga", "Ga", "Ga", "As", "As", "As", "As", "As", "As", "Ga", "Ga", "Ga", "Ga", "Ga", "Ga", "Sb", "Sb", "Sb", "Sb", "Sb", "Sb", "Ga", "Ga", "Ga", "Ga", "Ga", "Ga", "As", "As", "As", "As", "As", "As", "Ga", "Ga", "Ga", "Ga", "Ga", "Ga", "Sb", "Sb", "Sb", "Sb", "Sb", "Sb", "Ga", "Ga", "Sc", "Ga", "Ga", "As", "Ga", "Ga", "As", "As", "As", "As", "Sc", "Sc", "Sc", "Sc", "Sc", "Sc", "Sc", "Sc", "Sc", "Sc", "Ga", "Ga", "Ga", "Ga", "Ga", "Ga", "Ga", "Ga", "Ga", "Ga", "Sc", "Sc", "Sc", "Sc", "Sc", "Sc", "Sc", "Sc", "Sc", "Sc", "Ga", "Ga", "Ga", "Ga", "Ga", "Ga", "Ga", "Ga", "Ga", "Ga", "Sc", "Sc", "Sc", "Sc", "Sc", "Sc", "Sc", "Sc", "Sc", "Sc"], "cartesian_positions_angstrom": [[-0.657, 5.564, -17.381], [2.716, 7.193, -17.351], [-6.442, 8.831, -17.268], [0.156, 12.163, -17.223], [-3.12, 10.525, -17.177], [-0.47, 1.014, -16.627], [-5.508, 11.057, -16.581], [0.346, 7.74, -16.591], [-3.005, 6.084, -16.542], [-2.163, 12.799, -16.501], [-1.634, 3.453, -15.832], [1.605, 5.148, -15.771], [-3.385, 15.245, -15.531], [-0.898, 10.073, -15.478], [-4.226, 8.479, -15.464], [-7.204, 10.221, -14.575], [2.084, 8.407, -14.55], [-1.168, 6.622, -14.525], [-3.915, 11.856, -14.438], [-4.301, 4.907, -14.356], [1.112, 10.804, -13.851], [-0.064, 4.2, -13.858], [-5.176, 14.318, -13.788], [-2.374, 8.883, -13.513], [-6.077, 7.959, -13.44], [-2.043, 12.523, -12.763], [-5.73, 10.141, -12.234], [-2.531, 6.334, -12.163], [1.728, 4.448, -12.097], [2.086, 9.879, -11.787], [2.099, 7.314, -11.779], [-1.992, 10.393, -11.622], [-2.187, 14.656, -11.62], [-0.208, 6.328, -10.549], [0.199, 2.092, -10.524], [-4.346, 14.719, -10.17], [-4.143, 10.373, -10.143], [-4.219, 6.333, -10.136], [0.119, 10.352, -10.126], [-0.032, 4.186, -8.85], [0.063, 0.133, -8.656], [-0.008, 8.24, -8.647], [0.015, 12.525, -8.659], [-4.246, 12.546, -8.648], [-4.17, 8.346, -8.506], [-2.106, 12.53, -7.314], [-6.27, 8.38, -7.213], [-6.335, 12.554, -7.326], [2.11, 8.359, -7.302], [-2.067, 4.172, -7.325], [-2.058, 8.324, -7.226], [-2.082, 10.448, -5.904], [-6.273, 6.253, -5.9], [-6.274, 10.485, -5.897], [2.095, 6.28, -5.917], [2.083, 10.438, -5.921], [-2.082, 6.229, -5.897], [0.0, 10.439, -4.326], [-4.176, 6.264, -4.326], [-4.176, 10.439, -4.326], [-4.176, 14.615, -4.326], [0.0, 2.088, -4.326], [0.0, 6.264, -4.326], [-4.176, 4.176, -2.748], [-4.176, 8.351, -2.748], [-4.176, 12.527, -2.748], [0.0, 0.0, -2.748], [0.0, 4.176, -2.748], [0.0, 8.351, -2.748], [-2.088, 12.527, -1.374], [-6.264, 8.351, -1.374], [-6.264, 12.527, -1.374], [2.088, 8.351, -1.374], [-2.088, 4.176, -1.374], [-2.088, 8.351, -1.374], [-2.088, 10.439, 0.0], [-6.264, 6.264, 0.0], [-6.264, 10.439, 0.0], [2.088, 6.264, 0.0], [2.088, 10.439, 0.0], [-2.088, 6.264, 0.0], [0.0, 10.439, 1.579], [-4.176, 6.264, 1.579], [-4.176, 10.439, 1.579], [-4.176, 14.615, 1.579], [0.0, 2.088, 1.579], [0.0, 6.264, 1.579], [-4.176, 4.176, 3.158], [-4.176, 8.351, 3.158], [-4.176, 12.527, 3.158], [0.0, 0.0, 3.158], [0.0, 4.176, 3.158], [0.0, 8.351, 3.158], [-2.088, 12.527, 4.531], [-6.264, 8.351, 4.531], [-6.264, 12.527, 4.531], [2.088, 8.351, 4.531], [-2.088, 4.176, 4.531], [-2.088, 8.351, 4.531], [-2.119, 10.489, 5.862], [-6.141, 6.212, 5.912], [-6.319, 10.459, 5.98], [2.191, 6.234, 5.864], [2.161, 10.452, 5.976], [-2.248, 6.266, 5.931], [-4.076, 13.94, 7.397], [-0.036, 10.792, 7.422], [-0.008, 6.214, 7.38], [0.058, 1.764, 7.742], [-4.131, 11.051, 7.513], [-4.232, 6.493, 7.704], [-6.339, 8.284, 9.031], [-0.265, 8.521, 8.624], [2.768, 7.164, 9.265], [-0.079, 4.155, 9.073], [-0.337, 12.632, 9.46], [1.493, 9.286, 10.196], [-3.055, 10.921, 10.062], [-4.65, 8.871, 10.752], [-2.15, 8.483, 10.225], [-1.96, 4.173, 10.636], [1.512, 5.296, 10.742], [-3.578, 15.605, 10.949], [-0.61, 1.244, 11.686], [-5.588, 11.392, 11.632], [-3.266, 6.363, 11.527], [-2.362, 13.209, 11.552], [0.083, 7.721, 11.696], [0.675, 11.153, 12.459], [-0.233, 4.523, 12.744], [-2.751, 9.597, 12.734], [-6.046, 7.907, 12.884], [3.114, 6.188, 12.8], [1.11, 2.008, 13.667], [-4.724, 5.249, 13.633], [-3.901, 12.033, 13.68], [1.932, 8.565, 13.764], [-1.44, 6.871, 13.777], [-0.444, 9.196, 14.256], [-1.334, 2.491, 14.319], [-3.755, 7.512, 14.383], [-2.913, 14.193, 14.419], [2.066, 4.19, 14.43], [0.834, 6.591, 15.409], [-1.634, 11.609, 15.342], [0.035, -0.064, 15.379], [-2.526, 4.891, 15.422], [-4.963, 9.967, 15.366], [-1.972, 8.135, 16.46], [-4.482, 13.142, 16.488], [1.336, 9.781, 16.466], [-5.314, 6.45, 16.475], [0.496, 3.107, 16.461], [-3.182, 10.548, 17.501], [2.654, 7.214, 17.492], [-4.058, 3.841, 17.523], [-6.522, 8.892, 17.485], [-0.717, 5.512, 17.51], [-5.556, 11.121, 18.172], [0.26, 7.765, 18.154], [-2.233, 12.786, 18.183], [-0.568, 1.096, 18.147], [-3.076, 6.106, 18.176], [1.57, 5.191, 19.145], [-0.966, 10.187, 19.215], [-3.408, 15.209, 19.154], [-1.818, 3.491, 19.192], [-4.252, 8.526, 19.194], [-1.271, 6.699, 20.293], [-3.75, 11.694, 20.311], [2.061, 8.347, 20.25], [-4.605, 5.002, 20.307], [-7.106, 10.01, 20.241]]}}, {"contact_face": "(001)", "contact_strains_percent": [5.6, -3.8], "area_angstrom2": 104.6, "formula": "As22Ga87Sb24Sc43", "electron_barrier_eV": -0.14, "hole_barrier_eV": 0.55, "interface_energy_J_per_m2": 0.51, "rough_electron_barriers_at_the_semiconductors_upper_and_lower_faces_from_the_field_in_its_middle_eV": [-0.07, -0.21], "depth_of_the_deepest_atom_whose_bonding_differs_from_the_bulks_angstrom": 4.5, "k_mesh": [4, 2, 1], "largest_force_eV_per_angstrom": 0.053, "relaxation_settled": true, "thickest_mixed_layer_angstrom": 2.8, "contact_atoms": 83, "contact_atoms_over_3.6_angstrom_from_the_semiconductors": 48, "structure_from_the_learned_potential": {"lattice_angstrom": [[8.351, 0.0, 0.0], [0.0, 12.527, 0.0], [2.961, 0.459, 38.163]], "species": ["Sc", "Sc", "Ga", "Sc", "Ga", "Sc", "Sc", "Ga", "Ga", "Ga", "Ga", "Sc", "Sc", "Sb", "Ga", "Ga", "Ga", "Sc", "Sc", "Sc", "Ga", "Ga", "Ga", "Ga", "Sb", "Sb", "Sb", "Sc", "Sc", "Sb", "Sb", "Ga", "Ga", "Ga", "Ga", "Ga", "Ga", "Ga", "As", "As", "As", "As", "As", "As", "Ga", "Ga", "Ga", "Ga", "Ga", "Ga", "Sb", "Sb", "Sb", "Sb", "Sb", "Sb", "Ga", "Ga", "Ga", "Ga", "Ga", "Ga", "As", "As", "As", "As", "As", "As", "Ga", "Ga", "Ga", "Ga", "Ga", "Ga", "Sb", "Sb", "Sb", "Sb", "Sb", "Sb", "Ga", "Ga", "Ga", "Ga", "Ga", "Ga", "As", "As", "As", "As", "As", "As", "Ga", "Ga", "Ga", "Ga", "Ga", "Ga", "Sb", "Sb", "Sb", "Sb", "Sb", "Sb", "Sc", "Ga", "Ga", "Ga", "Ga", "Ga", "Ga", "As", "Ga", "As", "As", "As", "Sc", "Sc", "Ga", "Ga", "Sc", "Ga", "Ga", "Ga", "Sc", "Sc", "Ga", "Ga", "Ga", "Sc", "Sc", "Sc", "Ga", "Sc", "Ga", "Sc", "Ga", "Ga", "Ga", "Ga", "Ga", "Sc", "Sc", "Sc", "Sc", "Sc", "Ga", "Ga", "Ga", "Ga", "Ga", "Sc", "Sc", "Sc", "Sc", "Sc", "Ga", "Ga", "Ga", "Ga", "Ga", "Sc", "Sc", "Sc", "Sc", "Sc", "Ga", "Ga", "Ga", "Ga", "Ga", "Sc", "Sc", "Sc", "Sc", "Sc"], "cartesian_positions_angstrom": [[4.594, 4.59, -15.186], [7.951, 2.115, -15.097], [6.046, 0.094, -15.071], [2.974, 12.114, -14.99], [7.779, 5.17, -15.048], [1.353, 7.114, -14.975], [6.245, 9.624, -14.917], [1.094, 10.051, -14.951], [2.624, 2.616, -14.881], [4.422, 7.475, -14.837], [3.389, 5.907, -13.061], [8.021, 11.705, -13.18], [4.639, 1.686, -13.081], [6.452, 3.919, -13.101], [5.07, 11.504, -13.059], [-0.034, 8.849, -13.064], [1.528, 1.399, -12.953], [3.149, 9.178, -13.016], [1.147, 4.182, -12.861], [6.338, 6.756, -12.677], [2.603, 11.795, -12.232], [7.46, 1.644, -12.154], [1.354, 7.001, -12.166], [5.98, 9.453, -11.87], [4.334, 6.274, -10.467], [-0.093, 10.386, -10.474], [3.91, 2.113, -10.261], [6.122, -0.038, -10.374], [6.45, 3.833, -10.229], [8.186, 6.238, -10.235], [3.919, 10.438, -10.204], [0.593, 2.111, -10.252], [4.13, 4.251, -8.659], [-0.078, 8.373, -8.696], [4.007, 0.075, -8.53], [0.21, 12.643, -8.835], [4.093, 8.264, -8.69], [0.369, 4.063, -8.701], [6.3, 0.01, -7.385], [6.364, 4.182, -7.357], [6.202, 8.375, -7.324], [2.017, 12.484, -7.175], [2.199, 4.241, -7.163], [2.022, 8.34, -7.317], [6.261, 10.46, -5.932], [6.265, 2.093, -5.948], [6.272, 6.286, -5.935], [2.085, 10.368, -5.874], [2.092, 2.09, -5.864], [2.079, 6.348, -5.861], [0.0, 10.439, -4.326], [8.351, 2.088, -4.326], [0.0, 6.264, -4.326], [4.176, 10.439, -4.326], [4.176, 2.088, -4.326], [4.176, 6.264, -4.326], [0.0, 0.0, -2.748], [8.351, 4.176, -2.748], [8.351, 8.351, -2.748], [4.176, 12.527, -2.748], [4.176, 4.176, -2.748], [4.176, 8.351, -2.748], [6.264, 0.0, -1.374], [6.264, 4.176, -1.374], [6.264, 8.351, -1.374], [2.088, 12.527, -1.374], [2.088, 4.176, -1.374], [2.088, 8.351, -1.374], [6.264, 10.439, 0.0], [6.264, 2.088, 0.0], [6.264, 6.264, 0.0], [2.088, 10.439, 0.0], [2.088, 2.088, 0.0], [2.088, 6.264, 0.0], [0.0, 10.439, 1.579], [8.351, 2.088, 1.579], [0.0, 6.264, 1.579], [4.176, 10.439, 1.579], [4.176, 2.088, 1.579], [4.176, 6.264, 1.579], [0.0, 0.0, 3.158], [8.351, 4.176, 3.158], [8.351, 8.351, 3.158], [4.176, 12.527, 3.158], [4.176, 4.176, 3.158], [4.176, 8.351, 3.158], [6.264, 0.0, 4.531], [6.264, 4.176, 4.531], [6.264, 8.351, 4.531], [2.088, 12.527, 4.531], [2.088, 4.176, 4.531], [2.088, 8.351, 4.531], [6.324, 10.432, 5.924], [6.281, 2.08, 5.881], [6.299, 6.258, 5.84], [1.991, 10.455, 5.934], [2.015, 2.083, 5.958], [2.139, 6.269, 5.868], [4.18, 10.632, 7.348], [4.261, 6.302, 7.517], [0.04, 6.138, 7.51], [4.178, 2.187, 7.548], [-0.027, 10.384, 7.696], [8.233, 2.049, 7.655], [6.353, 4.146, 8.654], [3.219, 4.265, 8.984], [4.433, 8.594, 8.873], [4.811, 0.079, 8.993], [8.33, 8.114, 9.258], [7.501, 12.502, 9.226], [0.918, 4.792, 9.716], [2.428, 8.434, 10.27], [8.188, 2.71, 10.659], [2.793, 12.444, 10.654], [5.914, 9.668, 10.802], [4.764, 4.822, 10.9], [0.486, 10.305, 11.055], [2.738, 2.545, 11.61], [1.754, 6.204, 11.613], [0.444, 0.516, 11.586], [5.803, 12.401, 11.627], [5.844, 2.715, 11.628], [7.645, 7.898, 11.747], [3.583, 10.334, 11.701], [7.464, 5.122, 11.861], [4.426, 7.453, 11.823], [1.346, 4.304, 13.513], [7.909, 11.744, 13.547], [4.626, 1.694, 13.595], [4.347, 4.688, 13.676], [5.964, 9.695, 13.635], [2.618, 12.191, 13.614], [6.289, 6.789, 13.727], [7.761, 2.241, 13.7], [2.934, 9.271, 13.783], [0.955, 7.317, 13.953], [7.274, 8.092, 15.634], [0.658, 0.495, 15.503], [2.339, 5.495, 15.557], [4.016, 10.605, 15.593], [5.696, 2.992, 15.514], [0.913, 10.14, 15.601], [2.627, 2.584, 15.455], [4.254, 7.609, 15.574], [5.97, 12.591, 15.509], [7.645, 5.08, 15.537], [6.244, 6.754, 17.486], [7.943, 11.793, 17.466], [1.27, 4.208, 17.441], [2.933, 9.292, 17.48], [4.608, 1.741, 17.441], [4.327, 4.67, 17.44], [5.952, 9.736, 17.511], [7.664, 2.17, 17.45], [0.978, 7.193, 17.464], [2.651, 12.221, 17.484], [7.326, 8.04, 19.371], [0.65, 0.52, 19.388], [2.328, 5.516, 19.339], [3.988, 10.534, 19.435], [5.663, 3.016, 19.369], [0.935, 10.105, 19.381], [2.618, 2.576, 19.38], [4.256, 7.603, 19.4], [5.94, 12.612, 19.386], [7.613, 5.086, 19.359], [6.268, 6.788, 21.29], [7.918, 11.746, 21.273], [1.255, 4.279, 21.248], [2.902, 9.246, 21.33], [4.601, 1.752, 21.308], [4.327, 4.685, 21.257], [6.023, 9.669, 21.337], [7.617, 2.181, 21.29], [0.962, 7.214, 21.251], [2.651, 12.185, 21.318]]}, "structure_relaxed_in_r2scan": {"lattice_angstrom": [[8.351, 0.0, 0.0], [0.0, 12.527, 0.0], [2.983, 0.487, 38.165]], "species": ["Sc", "Sc", "Ga", "Sc", "Ga", "Sc", "Sc", "Ga", "Ga", "Ga", "Ga", "Sc", "Sc", "Sb", "Ga", "Ga", "Ga", "Sc", "Sc", "Sc", "Ga", "Ga", "Ga", "Ga", "Sb", "Sb", "Sb", "Sc", "Sc", "Sb", "Sb", "Ga", "Ga", "Ga", "Ga", "Ga", "Ga", "Ga", "As", "As", "As", "As", "As", "As", "Ga", "Ga", "Ga", "Ga", "Ga", "Ga", "Sb", "Sb", "Sb", "Sb", "Sb", "Sb", "Ga", "Ga", "Ga", "Ga", "Ga", "Ga", "As", "As", "As", "As", "As", "As", "Ga", "Ga", "Ga", "Ga", "Ga", "Ga", "Sb", "Sb", "Sb", "Sb", "Sb", "Sb", "Ga", "Ga", "Ga", "Ga", "Ga", "Ga", "As", "As", "As", "As", "As", "As", "Ga", "Ga", "Ga", "Ga", "Ga", "Ga", "Sb", "Sb", "Sb", "Sb", "Sb", "Sb", "Sc", "Ga", "Ga", "Ga", "Ga", "Ga", "Ga", "As", "Ga", "As", "As", "As", "Sc", "Sc", "Ga", "Ga", "Sc", "Ga", "Ga", "Ga", "Sc", "Sc", "Ga", "Ga", "Ga", "Sc", "Sc", "Sc", "Ga", "Sc", "Ga", "Sc", "Ga", "Ga", "Ga", "Ga", "Ga", "Sc", "Sc", "Sc", "Sc", "Sc", "Ga", "Ga", "Ga", "Ga", "Ga", "Sc", "Sc", "Sc", "Sc", "Sc", "Ga", "Ga", "Ga", "Ga", "Ga", "Sc", "Sc", "Sc", "Sc", "Sc", "Ga", "Ga", "Ga", "Ga", "Ga", "Sc", "Sc", "Sc", "Sc", "Sc"], "cartesian_positions_angstrom": [[4.561, 4.589, -15.207], [7.926, 2.105, -15.097], [6.0, 0.102, -15.047], [2.967, 12.104, -14.977], [7.735, 5.17, -15.086], [1.331, 7.09, -14.993], [6.19, 9.634, -14.935], [1.063, 10.066, -14.975], [2.582, 2.605, -14.898], [4.375, 7.478, -14.854], [3.364, 5.906, -13.036], [8.004, 11.693, -13.199], [4.589, 1.722, -13.098], [6.414, 3.909, -13.125], [5.042, 11.543, -13.01], [-0.092, 8.828, -13.145], [1.526, 1.417, -12.899], [3.08, 9.16, -13.03], [1.072, 4.184, -12.859], [6.374, 6.752, -12.774], [2.529, 11.757, -12.252], [7.41, 1.631, -12.192], [1.23, 6.949, -12.26], [5.983, 9.462, -11.929], [4.39, 6.275, -10.498], [-0.014, 10.392, -10.513], [4.028, 2.085, -10.24], [6.232, -0.056, -10.36], [6.478, 3.822, -10.292], [8.185, 6.235, -10.232], [3.958, 10.465, -10.206], [0.563, 2.097, -10.31], [4.142, 4.252, -8.687], [-0.074, 8.39, -8.726], [4.076, 0.078, -8.486], [0.257, 12.634, -8.823], [4.099, 8.266, -8.717], [0.349, 4.035, -8.698], [6.332, 0.018, -7.344], [6.366, 4.19, -7.354], [6.208, 8.382, -7.325], [2.058, 12.48, -7.161], [2.208, 4.218, -7.177], [2.026, 8.335, -7.327], [6.258, 10.455, -5.936], [6.259, 2.107, -5.954], [6.274, 6.292, -5.946], [2.09, 10.353, -5.877], [2.096, 2.083, -5.866], [2.081, 6.335, -5.874], [0.0, 10.439, -4.326], [8.351, 2.088, -4.326], [0.0, 6.264, -4.326], [4.176, 10.439, -4.326], [4.176, 2.088, -4.326], [4.176, 6.264, -4.326], [0.0, 0.0, -2.748], [8.351, 4.176, -2.748], [8.351, 8.351, -2.748], [4.176, 12.527, -2.748], [4.176, 4.176, -2.748], [4.176, 8.351, -2.748], [6.264, 0.0, -1.374], [6.264, 4.176, -1.374], [6.264, 8.351, -1.374], [2.088, 12.527, -1.374], [2.088, 4.176, -1.374], [2.088, 8.351, -1.374], [6.264, 10.439, 0.0], [6.264, 2.088, 0.0], [6.264, 6.264, 0.0], [2.088, 10.439, 0.0], [2.088, 2.088, 0.0], [2.088, 6.264, 0.0], [0.0, 10.439, 1.579], [8.351, 2.088, 1.579], [0.0, 6.264, 1.579], [4.176, 10.439, 1.579], [4.176, 2.088, 1.579], [4.176, 6.264, 1.579], [0.0, 0.0, 3.158], [8.351, 4.176, 3.158], [8.351, 8.351, 3.158], [4.176, 12.527, 3.158], [4.176, 4.176, 3.158], [4.176, 8.351, 3.158], [6.264, 0.0, 4.531], [6.264, 4.176, 4.531], [6.264, 8.351, 4.531], [2.088, 12.527, 4.531], [2.088, 4.176, 4.531], [2.088, 8.351, 4.531], [6.313, 10.42, 5.932], [6.306, 2.086, 5.875], [6.315, 6.239, 5.865], [2.002, 10.453, 5.96], [2.009, 2.085, 5.95], [2.091, 6.272, 5.887], [4.182, 10.59, 7.404], [4.232, 6.308, 7.465], [0.023, 6.082, 7.575], [4.192, 2.142, 7.489], [-0.037, 10.362, 7.669], [8.264, 2.047, 7.618], [6.368, 4.043, 8.746], [3.346, 4.255, 8.972], [4.372, 8.533, 8.96], [4.868, 0.079, 9.009], [8.309, 8.146, 9.251], [7.589, 12.469, 9.221], [0.983, 4.595, 9.748], [2.299, 8.214, 10.209], [8.124, 2.662, 10.849], [2.885, 12.456, 10.71], [5.947, 9.72, 10.794], [4.881, 5.02, 10.882], [0.995, 10.141, 11.63], [2.706, 2.571, 11.632], [1.904, 6.004, 11.663], [0.491, 0.44, 11.564], [5.953, 12.536, 11.63], [5.759, 2.831, 11.588], [7.565, 7.975, 11.759], [3.98, 10.634, 12.014], [7.516, 5.163, 11.873], [4.304, 7.634, 11.869], [1.301, 4.275, 13.579], [7.969, 11.791, 13.599], [4.658, 1.802, 13.584], [4.298, 4.77, 13.632], [6.037, 9.738, 13.695], [2.628, 12.329, 13.674], [6.249, 6.797, 13.722], [7.747, 2.243, 13.706], [2.878, 9.318, 13.718], [0.948, 7.322, 13.87], [7.282, 8.092, 15.628], [0.64, 0.539, 15.546], [2.319, 5.556, 15.558], [3.97, 10.608, 15.575], [5.649, 3.074, 15.521], [0.927, 10.162, 15.563], [2.626, 2.623, 15.46], [4.242, 7.657, 15.541], [5.949, 12.639, 15.477], [7.636, 5.105, 15.542], [6.246, 6.771, 17.472], [7.918, 11.793, 17.45], [1.27, 4.244, 17.44], [2.922, 9.3, 17.483], [4.6, 1.756, 17.42], [4.312, 4.726, 17.438], [5.94, 9.771, 17.48], [7.644, 2.23, 17.414], [0.977, 7.233, 17.453], [2.63, 12.265, 17.478], [7.309, 8.079, 19.36], [0.612, 0.55, 19.373], [2.317, 5.556, 19.342], [3.972, 10.589, 19.407], [5.645, 3.05, 19.352], [0.92, 10.115, 19.372], [2.612, 2.592, 19.36], [4.236, 7.628, 19.408], [5.932, 12.632, 19.371], [7.607, 5.1, 19.37], [6.275, 6.817, 21.274], [7.919, 11.775, 21.264], [1.264, 4.286, 21.227], [2.908, 9.286, 21.31], [4.599, 1.76, 21.297], [4.317, 4.702, 21.25], [6.0, 9.722, 21.324], [7.607, 2.216, 21.287], [0.964, 7.25, 21.246], [2.63, 12.224, 21.303]]}}], "notes_on_the_results": {"notes": ["at electron barriers under 0.19 eV the Fermi level is inside r²SCAN's own conduction band, whose electrons may hold the barrier up", "in 2 of its 3 cells the two crystals have mixed, so the interface isn't abrupt: the barrier there is that of the mixed layer found, and not of the contact's own crystal and face, and the interface energy includes the heat of that reaction, as far as this thin cell and short search let it go", "the search could add or remove atoms at the chemical potentials given, as if from a reservoir, and the interface energy includes what that gained; had the two crystals been their only source, with pure elements left over or the alloy's proportions shifted, the same cells would give 0.58 J/m², or less if those elements reacted in turn", "along (001) this ordered alloy is a stack of pure planes, and the search tried only three of each face's four endings, so which parent compound's layer meets the contact, and a surplus of up to a plane, may come from that limit or from only a slight preference"]}, "run_times": ["structure search with the learned potential PET-MAD, 4 runs (173 to 177 atoms): 506 to 754 s each on 16 vCPUs (AMD EPYC, Intel Xeon).", "r²SCAN relaxation in our DFT code, 3 runs (173 to 177 atoms): 110 to 184 s each on 60 vCPUs (AMD EPYC, Intel Xeon).", "r²SCAN single point in our DFT code (177 atoms): 652 s on 60 vCPUs (Intel Xeon).", "r²SCAN single point in our DFT code, 2 runs (173 to 176 atoms): 105 to 110 s each on 60 vCPUs (Intel Xeon)."]}